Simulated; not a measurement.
{"material": "amorphous Si₆₈Sr₂₀Al₁₂ oxide", "family": "silicate glasses and oxynitrides", "design": {"base": "Si", "second": "Al", "second_percent": 12, "third": "Sr", "third_percent": 20, "fourth": null, "fourth_percent": 0, "nitrogen": 0}, "nominal_atomic_percent": {"Al": 4.38, "O": 63.5, "Si": 24.82, "Sr": 7.3}, "method": "One cell of this glass, which learned potentials quenched from the melt and DFT then relaxed. One cell's values scatter about the glass's. Springs kept the hot anions from pairing. So fast a quench leaves more disorder than a real glass has, and the composition may really crystallise or unmix. VASP then calculated the cells in r²SCAN+rVV10 at one k-point, without spin. A cell counts as relaxed if no force is over 0.15 eV/Å. A learned potential proposes how the ions follow a strain or a field, and directions in which it slides are pinned. That can leave one cell's modulus a fifth too high. The moduli are Voigt's averages, an upper bound. Neighbours are counted within 1.32 times the cation's usual distance to its three nearest anions, and their means are over the cations. The mean bond length averages each kind of bond's median. The formation energy is from the elements' crystals and molecules, whose runs had their own cutoff and k-meshes, with no correction. The electrons' responses are plain r²SCAN's. The spectrum is of independent electrons on a finer mesh, with the empty bands raised by HSE06's shift. Tauc's line is fitted where α is 30,000 to 200,000 per cm, and no gap is given where it ends well below the cells' lowest transitions. The index is at 633 nm, from ε∞ in a finite field, with that spectrum's dispersion.", "check_against_measurements": {"summary": "Against measurements on dense films and bulk glasses of oxides and oxynitrides, this method's mean error, and its root-mean-square error in a change, were: density 1% low and 5% (45 cases); Young's modulus 18% low and 21% (29 cases); index 1% high and 3% (34 cases); dielectric constant κ 3% low and 37% (76 cases); Tauc gap 13% low and 23% (31 cases, and 1 with no value). Over amorphous materials of all sorts, they were 1% high and 2% for 50 bond lengths, and 1% high and 13% for 53 coordination numbers. No formation energy or thermal conductivity was compared.", "properties": {"density": {"bar": "met", "least_change_taken_as_resolved": "12%"}, "Young's modulus": {"bar": "missed, with an error in a change of 21% (23% among films), against a bar of 11% and 64% for predicting no change", "least_change_taken_as_resolved": "26%"}, "refractive index": {"bar": "missed, with an error in a change of 4.1% among films, against a bar of 3.5% and 19% for predicting no change", "least_change_taken_as_resolved": "7%"}, "dielectric constant κ": {"bar": "missed, with an error in a change of 37% (45% among films), against a bar of 15% and 90% for predicting no change", "least_change_taken_as_resolved": "57%"}, "Tauc gap": {"bar": "missed, with an error in a change of 23%, against a bar of 9% and 39% for predicting no change", "least_change_taken_as_resolved": "26%"}, "mean bond length": {"bar": "missed, with an error in a change of 2.7% among films, against a bar of 2% and 22% for predicting no change", "least_change_taken_as_resolved": "4%"}, "mean coordination number": {"bar": "missed, with an error in a change of 13% (15% among films), against a bar of 10% and 69% for predicting no change", "least_change_taken_as_resolved": "17%"}}}, "atoms_in_the_cell": {"Al": 4, "O": 63, "Si": 25, "Sr": 7}, "density_g_per_cm3": 2.759, "youngs_modulus_gpa": 67.523, "mean_coordination": 4.444, "mean_bond_length_angstrom": 1.899, "formation_energy_ev_per_atom": -3.114, "static_dielectric_constant": 5.64, "refractive_index": 1.531, "tauc_gap_ev": 6.863, "bulk_modulus_gpa": 44.777, "shear_modulus_gpa": 27.038, "electronic_dielectric_constant": 2.315, "hse06_gap_between_levels_at_gamma_ev": 5.823, "failures": [], "structure_from_the_learned_potential": {"cubic_cell_side_angstrom": 11.397, "positions_angstrom": {"Al": [[0.032, 5.476, 10.518], [4.386, 5.902, 1.937], [3.893, 10.036, 4.37], [0.478, 3.397, 3.532]], "O": [[4.992, 0.916, 6.408], [6.231, 10.471, 10.663], [6.812, 6.427, 10.021], [6.387, 11.292, 8.246], [1.545, 2.078, 2.905], [2.807, 0.002, 10.974], [2.72, 9.962, 5.731], [2.81, 5.654, 1.185], [9.17, 1.5, 8.058], [1.779, 1.92, 9.466], [4.071, 6.585, 6.163], [5.785, 4.571, 5.583], [3.405, 2.513, 0.14], [0.843, 10.856, 7.394], [3.226, 9.514, 2.856], [11.381, 3.221, 5.162], [10.907, 0.298, 2.369], [0.221, 2.929, 7.783], [7.874, 4.554, 0.149], [9.294, 3.869, 6.841], [0.181, 8.255, 7.264], [7.47, 6.976, 1.096], [9.867, 5.086, 9.841], [6.478, 6.915, 4.935], [2.429, 1.182, 6.079], [3.655, 9.001, 0.243], [6.409, 6.35, 7.477], [4.029, 0.384, 4.099], [5.454, 10.147, 1.711], [6.34, 8.662, 8.695], [0.092, 7.183, 10.006], [1.24, 4.934, 3.27], [0.562, 11.276, 4.808], [0.99, 7.285, 2.144], [4.162, 10.012, 9.157], [6.221, 3.015, 3.273], [11.367, 9.331, 3.179], [9.748, 7.839, 1.828], [5.434, 9.344, 4.76], [6.951, 0.758, 1.201], [7.924, 8.928, 5.683], [1.251, 4.479, 9.766], [4.012, 2.897, 4.802], [4.819, 7.556, 2.107], [4.33, 6.899, 9.126], [9.473, 2.622, 10.976], [10.828, 9.735, 9.33], [6.953, 2.368, 7.051], [7.994, 9.617, 0.938], [10.688, 2.847, 2.317], [0.841, 1.455, 0.393], [2.842, 3.858, 7.85], [0.148, 9.15, 0.45], [4.409, 4.988, 3.406], [7.53, 8.532, 3.205], [9.703, 10.197, 7.006], [9.457, 10.726, 4.39], [5.444, 5.307, 0.635], [7.542, 0.095, 5.917], [0.106, 5.323, 6.704], [0.219, 5.216, 0.802], [1.863, 9.145, 9.802], [7.874, 3.682, 9.046]], "Si": [[11.269, 8.39, 1.887], [5.265, 3.874, 4.207], [8.36, 2.803, 7.745], [6.509, 0.825, 6.921], [2.291, 1.558, 10.972], [10.926, 3.833, 6.578], [11.093, 9.7, 7.665], [6.728, 10.641, 0.797], [10.917, 10.77, 3.702], [8.67, 10.362, 5.768], [8.182, 8.24, 1.78], [4.266, 9.0, 1.759], [5.817, 10.117, 9.168], [1.563, 3.352, 8.622], [6.756, 8.462, 4.619], [3.149, 9.921, 10.442], [8.831, 3.925, 10.339], [1.323, 5.723, 1.84], [0.334, 1.633, 1.931], [5.881, 7.084, 8.847], [3.88, 1.38, 5.357], [5.604, 6.125, 6.05], [6.875, 5.848, 0.135], [1.643, 11.163, 5.994], [0.345, 8.733, 10.294]], "Sr": [[4.662, 1.473, 2.017], [3.717, 4.768, 10.267], [8.289, 2.611, 1.836], [2.48, 4.852, 5.621], [9.763, 6.553, 7.736], [10.702, 1.037, 9.621], [2.791, 8.137, 7.544]]}}, "structure_relaxed_by_dft": {"cubic_cell_side_angstrom": 11.353, "positions_angstrom": {"Al": [[0.068, 5.457, 10.459], [4.38, 5.877, 1.923], [3.824, 9.984, 4.366], [0.52, 3.335, 3.503]], "O": [[4.952, 0.931, 6.405], [6.227, 10.425, 10.616], [6.802, 6.399, 9.958], [6.393, 11.262, 8.203], [1.569, 2.011, 2.869], [2.879, 0.026, 10.97], [2.665, 9.911, 5.738], [2.822, 5.61, 1.152], [9.116, 1.484, 8.002], [1.787, 1.902, 9.418], [4.045, 6.578, 6.14], [5.746, 4.536, 5.575], [3.372, 2.552, 0.155], [0.792, 10.814, 7.412], [3.184, 9.48, 2.833], [0.032, 3.18, 5.137], [10.864, 0.238, 2.359], [0.207, 2.909, 7.765], [7.893, 4.574, 0.149], [9.263, 3.85, 6.771], [0.119, 8.214, 7.247], [7.45, 7.01, 1.06], [9.865, 5.078, 9.769], [6.437, 6.871, 4.882], [2.388, 1.183, 6.116], [3.662, 8.947, 0.224], [6.396, 6.325, 7.429], [3.959, 0.374, 4.114], [5.435, 10.122, 1.71], [6.339, 8.633, 8.636], [0.151, 7.169, 10.022], [1.263, 4.88, 3.242], [0.525, 11.257, 4.828], [1.011, 7.232, 2.114], [4.161, 9.983, 9.1], [6.176, 2.968, 3.277], [0.028, 9.257, 3.233], [9.731, 7.829, 1.844], [5.37, 9.298, 4.735], [6.899, 0.805, 1.175], [7.84, 8.892, 5.69], [1.288, 4.485, 9.683], [3.953, 2.887, 4.789], [4.804, 7.528, 2.118], [4.311, 6.883, 9.084], [9.453, 2.614, 10.927], [10.74, 9.685, 9.333], [6.913, 2.393, 7.009], [8.002, 9.645, 0.957], [10.656, 2.79, 2.319], [0.832, 1.407, 0.37], [2.857, 3.808, 7.769], [0.179, 9.159, 0.49], [4.386, 4.969, 3.394], [7.502, 8.517, 3.199], [9.609, 10.172, 7.012], [9.406, 10.631, 4.373], [5.453, 5.29, 0.637], [7.492, 0.129, 5.845], [0.121, 5.298, 6.671], [0.226, 5.147, 0.785], [1.846, 9.18, 9.76], [7.865, 3.688, 8.999]], "Si": [[11.26, 8.361, 1.906], [5.219, 3.841, 4.199], [8.329, 2.805, 7.695], [6.48, 0.846, 6.883], [2.292, 1.557, 10.931], [10.902, 3.804, 6.538], [10.991, 9.659, 7.668], [6.706, 10.631, 0.795], [10.876, 10.695, 3.713], [8.601, 10.322, 5.751], [8.172, 8.251, 1.777], [4.249, 8.969, 1.752], [5.816, 10.087, 9.117], [1.578, 3.325, 8.563], [6.701, 8.428, 4.593], [3.163, 9.9, 10.398], [8.829, 3.927, 10.289], [1.337, 5.668, 1.811], [0.334, 1.57, 1.912], [5.866, 7.064, 8.795], [3.824, 1.378, 5.368], [5.573, 6.097, 6.015], [6.875, 5.852, 0.127], [1.599, 11.123, 6.017], [0.352, 8.728, 10.291]], "Sr": [[4.596, 1.45, 2.018], [3.734, 4.74, 10.211], [8.243, 2.628, 1.852], [2.466, 4.857, 5.58], [9.674, 6.502, 7.644], [10.647, 1.017, 9.573], [2.723, 8.068, 7.533]]}}, "run_times": ["melt and quench on the learned potential PET-MAD-S 1.6 (with VASP's single points, to correct its pressure), 6 runs (99 to 101 atoms): 5,498 to 10,997 s each on 4 vCPUs (AMD EPYC).", "r²SCAN+rVV10 relaxation in VASP, 6 runs (99 to 101 atoms): 387 to 1,613 s each on 16 vCPUs (AMD EPYC, Intel Xeon).", "r²SCAN response to a field in VASP, 4 runs (99 to 101 atoms): 792 to 1,695 s each on 16 vCPUs (AMD EPYC, Intel Xeon).", "r²SCAN+rVV10 force constants in VASP, 4 runs (99 to 101 atoms): 314 to 793 s each on 16 vCPUs (AMD EPYC, Intel Xeon).", "r²SCAN+rVV10 elastic constants in VASP, 6 runs (99 to 101 atoms): 449 to 1,079 s each on 16 vCPUs (AMD EPYC).", "HSE06 levels in VASP, 4 runs (99 to 101 atoms): 149 to 216 s each on 16 vCPUs (AMD EPYC).", "r²SCAN optical spectrum in VASP, 4 runs (99 to 101 atoms): 541 to 899 s each on 16 vCPUs (AMD EPYC).", "r²SCAN response to a field in VASP (again, by damped steps, as the Born charges had missed their sum rule) (101 atoms): 2,931 s on 16 vCPUs (AMD EPYC)."]}